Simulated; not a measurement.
{"formula": "Ca4LaY3Se8", "space_group": "R-3m", "property": "electric field gradients and quadrupole couplings", "method": {"name": "r²SCAN+rVV10", "program": "dft", "known_error": "In our tests on 74 crystals, 83 quadrupole couplings of various elements lay typically 10% from the measured ones, and within 25% four times in five, though small ones can be far off."}, "caution": "Some of these results are doubtful; see the notes after them.", "values": {"sites": null}, "structure": {"cell": {"a": 8.239, "c": 20.473}, "sites": [["Ca", "3a", 0, 0, 0], ["Ca", "9e", 0.5, 0, 0], ["La", "3b", 0, 0, 0.5], ["Y", "9d", 0.5, 0, 0.5], ["Se", "6c", 0, 0, 0.2486], ["Se", "18h", 0.1622, 0.8378, 0.0826]], "relaxed_in": "r²SCAN+rVV10", "starting_structure": "a calculated one from the Alexandria database"}, "ground_state": {"method": "r²SCAN+rVV10", "program": "dft", "energy_above_hull_meV_per_atom": 34, "magnetic_order": "none"}, "notes_on_the_results": {"notes": ["The gradients are for atoms at rest. Vzz is the tensor's principal value of largest size, in 10²¹ V/m², and η its asymmetry. C_Q is the size of eQVzz/h, for ¹³⁹La, which has spin 7/2 and Q = +206 mb (Stone, IAEA, INDC(NDS)-0833, 2021). A site's number counts its element's sites in the structure's order. None is given as a value, since a gradient at La didn't settle.", "The gradient at La didn't settle, since its Vzz of about −0.09 changes by 0.05 on a coarser mesh of k-points.", "Vzz at other sites: Ca1 −0.09, Ca2 +0.14, Y −0.61, Se1 +0.22, Se2 −4.19.", "At another element's site that isn't called unsure, a coarser mesh of k-points may change the gradient by up to a quarter, or by 0.04 × 10²¹ V/m² where it is small."]}, "run_times": {"this_property": ["r²SCAN+rVV10 single point with electric field gradients, 2 runs (16 atoms): 12 s (6×6×6 k-mesh) and 15 s (8×8×8 k-mesh) on 16 vCPUs (AMD EPYC)."]}}